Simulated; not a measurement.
{"property": "XPS core-level shifts at a defect", "host": "silicon", "formula": "Si", "space_group": "Fd-3m", "defect": "Zn on a site of Si next to an interstitial Li", "symbol": "Zn_Si–Li_i(-1)", "charge": -1, "series": ["Core-level shifts of Li in silicon", "Core-level shifts of Zn in silicon", "Core-level shifts of the host's atoms around a guest on a site of Si next to an interstitial Li in silicon"], "method": "Every value is calculated by DFT, and not measured, in the plane-wave PAW program VASP 6.6.1. The cell has 216 sites, on a lattice from r²SCAN in our DFT code, with one mean-value k-point, a cutoff of 320 eV, a finer grid for the density than usual and the PAW files Li_GW, Si_GW and Zn. The start is the lowest state of this charge in an earlier search of many sites, shapes and spins, in r²SCAN and HSE06. Its relaxation is in the meta-GGA r²SCAN, as a closed shell. That state's bonds, charges and core levels are used to choose at most three atoms, within 5.5 Å of the defect. On that structure, r²SCAN, the screened hybrid HSE06 and the GGA PBEsol give each one's binding energy as the difference of two total energies (ΔSCF), without and with a whole core hole. Its electron leaves the cell, the valence electrons relax, and the atoms and the other core electrons are held. The hole has no spin, and there is no spin–orbit coupling. Such an energy holds a constant of the PAW file, so only its shift is given, from a reference in the same supercell. Our own code aligns each cell with the perfect one by its far atoms' core levels, and takes out the potential of a charged defect's images, as Kumagai and Oba's point charges (Phys. Rev. B 89, 195205) in the crystal's calculated static permittivity. The warm-ups start from neutral atoms' density, which in a charged cell draws a harmless warning from VASP's mixer (BRMIX).", "definitions": "A positive shift is to a higher binding energy. It's that between two peaks of one sample, with one Fermi level, in the limit of few defects. A defect that moves the Fermi level also moves all the peaks together, which isn't counted. A charged defect's own potential is counted, with no screening by free carriers or by a nearby defect of the other sign. The initial-state part is from the Kohn–Sham core level in the ground state, and the screening part is the rest, which is negative where the electrons screen the hole better than at the reference. The final state is the one that an SCF with a closed shell reached, and there are no satellites, widths or intensities. Few atoms lie beside a dilute defect, so a shift doesn't show that its peak could be seen. A small v is a vacancy.", "lab_check": "This method missed its lab check, whose mark was a mean miss of 25%. On 36 shifts of a host's atom with one or two known bonds changed, r²SCAN's mean miss was 0.63 eV, or 56% of the measured shifts' mean size (59% in HSE06 and 52% in PBEsol). Of the 34 that were measured at 0.3 eV or more, it gave 33 the right sign and 1 almost no shift, but it gave the smaller shift of Si–H in silicon the wrong sign. All are lines of O, C, Si, Ge or As, so no metal's line was checked, and none was measured at a lone defect in a bulk crystal. They are of the same bond at a surface, at an interface or in a film, where its strain, screening and charge differ. Our shift was too large in 13 of the 14 where our defect was charged (mostly O–H), and too small in 15 of the 22 where it was neutral. On 6 shifts between two forms of a guest, mostly in heavily doped or implanted samples, r²SCAN's mean miss was 2.55 eV (89%), with every sign right. Most of that miss is from two shifts in SiO₂ between forms of opposite charge, which it made about 2.5 times too large.", "known_error": "In our tests in r²SCAN, a cell about twice as large moved 35 shifts at 16 charged defects by a mean 0.02 eV (1.5% of their mean size) and at most 0.08, and 12 shifts at 6 neutral ones by a mean 0.04 eV (6%) and at most 0.15, at a deep defect in silicon. A cutoff of 600 eV with harder PAW files for the light elements moved 20 shifts by a mean 0.01 eV (0.7%). Like atoms' core levels in the perfect cells differ by up to 0.04 eV, and mostly by under 0.01, so a shift of under 0.1 eV means little. Searching 61 defects again, with three times the random moves, found a lower state at 7 of their 183 stable charges (4%).", "notes": ["With one k-point, atoms that should be alike beside a deep defect in silicon can differ in their places and shifts, and the most shifted of them is the one given. ", "In our tests on a few gas molecules, the frozen core of this PAW file for Si made Si 2p shifts about 10% larger than all-electron ΔSCF's in PySCF with bonds to F or Cl, and about 20% with bonds to O."], "lines": [{"line": "Li 1s", "atom": "Li1", "which": "the defect's own Li", "neighbours_in_r²SCAN": "1 Zn at 2.33 Å and 9 Si at 2.50 to 2.82 Å", "against": "the line of Li_i(+1) in the same crystal", "shift_eV": {"r²SCAN": -1.17, "HSE06": -1.2, "PBEsol": -1.08}, "agreement_between_methods": "The three methods agree on the sign. They span 0.12 eV, or 10% of their mean size.", "parts_in_r²SCAN_eV": {"initial_state": -1.17, "screening": 0.0}, "alignment_and_images_included_in_r²SCAN_eV": -0.45, "reference_sites_in_r²SCAN": [{"neighbours": "10 Si at 2.44 to 2.75 Å"}]}, {"line": "Zn 2p", "atom": "Zn2", "which": "the defect's own Zn", "neighbours_in_r²SCAN": "4 Si at 2.30 to 2.40 Å and 1 Li at 2.33 Å", "against": "the line of Zn_Si(-2) in the same crystal", "shift_eV": {"r²SCAN": 0.58, "HSE06": 0.6, "PBEsol": 0.53}, "agreement_between_methods": "The three methods agree on the sign. They span 0.07 eV, or 12% of their mean size.", "parts_in_r²SCAN_eV": {"initial_state": 0.53, "screening": 0.05}, "alignment_and_images_included_in_r²SCAN_eV": 0.22, "reference_sites_in_r²SCAN": [{"neighbours": "4 Si at 2.34 Å"}]}, {"line": "Si 2p", "atom": "Si4", "which": "the Si whose bonds the defect changes most, or one of several such, which is on or near a site of its own, 2.4 Å from the nearest part of the defect", "neighbours_in_r²SCAN": "3 Si at 2.34 to 2.37 Å, 1 Zn at 2.40 Å and 1 Li at 2.63 Å", "against": "the line of Si in the perfect crystal", "shift_eV": {"r²SCAN": -0.84, "HSE06": -0.86, "PBEsol": -0.75}, "agreement_between_methods": "The three methods agree on the sign. They span 0.11 eV, or 13% of their mean size.", "parts_in_r²SCAN_eV": {"initial_state": -0.81, "screening": -0.03}, "alignment_and_images_included_in_r²SCAN_eV": -0.23, "reference_sites_in_r²SCAN": [{"neighbours": "4 Si at 2.36 Å"}]}], "structure_in_r²SCAN": {"shape": "One Li lies between the sites, with 1 Zn at 2.33 Å and 9 Si at 2.50 to 2.82 Å. One Zn lies on a 4-fold site of Si, with 4 Si at 2.30 to 2.40 Å and 1 Li at 2.33 Å. Those two atoms are 2.33 Å apart.", "largest_force_eV_per_Å": 0.02, "triplet_above_the_closed_shell_at_this_structure_and_k_point_eV": 0.95, "nearest_and_most_shifted_atoms": {"columns": "atom, x, y and z (Å from the defect's middle), and initial-state shift (eV; Li 1s, Si 2p and Zn 2p) from its own site in the perfect crystal, or for one of the defect's own atoms from its reference", "rows": ["Li1 0.672 -0.673 0.673 -1.17", "Zn2 -0.672 0.673 -0.673 +0.53", "Si3 -2.005 1.996 -1.994 -0.99", "Si4 0.756 -0.763 -1.955 -0.81", "Si5 0.755 1.956 0.764 -0.81", "Si6 -1.960 -0.757 0.759 -0.79", "Si7 2.166 -2.169 -0.664 -0.17", "Si8 2.165 0.666 2.170 -0.17", "Si9 -0.670 -2.168 2.169 -0.18", "Si10 3.484 -0.766 0.767 -0.08", "Si11 0.762 -3.487 0.768 -0.09", "Si12 0.762 -0.766 3.489 -0.09", "Si13 -0.629 3.330 -3.328 -0.42", "Si14 -3.337 0.625 -3.332 -0.42", "Si15 -3.337 3.334 -0.623 -0.42", "Si16 2.124 0.569 -3.312 -0.36"]}, "references": {"Li_i(+1)": "One Li lies between the sites, with 10 Si at 2.44 to 2.75 Å.", "Zn_Si(-2)": "One Zn lies on a 4-fold site of Si, with 4 Si at 2.34 Å."}, "primitive_cell_Å": ["0.0000 2.7221 -2.7221", "-2.7221 -2.7221 0.0000", "0.0000 2.7221 2.7221"], "supercell_matrix": [[-3, -6, -3], [-3, 0, 3], [-3, 0, -3]], "nearest_image_Å": 16.3}, "run_times": ["r²SCAN relaxation in VASP, with core levels and a triplet's single point, 3 runs (216 to 217 atoms): 760 to 1,481 s each on 16 vCPUs (AMD EPYC).", "r²SCAN relaxation of the perfect cell in VASP, with core levels (216 atoms): 389 s on 16 vCPUs (AMD EPYC).", "r²SCAN single point in VASP, and its Bader charges in critic2 (216 atoms): 1,097 s on 16 vCPUs (AMD EPYC).", "r²SCAN single points without a core hole and with each, in VASP, from a semilocal warm-up, 4 runs (216 to 217 atoms): 480 to 1,952 s each on 16 vCPUs (AMD EPYC).", "HSE06 single point without a core hole, in VASP, from a semilocal warm-up, 4 runs (216 to 217 atoms): 879 to 1,581 s each on 16 vCPUs (AMD EPYC).", "HSE06 single point with a core hole, in VASP, from a semilocal warm-up, 6 runs (216 to 217 atoms): 796 to 1,244 s each on 16 vCPUs (AMD EPYC, Intel Xeon).", "PBEsol single points without a core hole and with each, in VASP, from a semilocal warm-up, 4 runs (216 to 217 atoms): 338 to 772 s each on 16 vCPUs (AMD EPYC, Intel Xeon).", "PBEsol single point without a core hole, in VASP, from a semilocal warm-up (216 atoms): 176 s on 16 vCPUs (AMD EPYC)."]}